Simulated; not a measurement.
{"formula": "Al2CrS4", "space_group": "I-4", "property": "lattice thermal conductivity", "of": {"temperature_K": 600}, "method": {"name": "the phonons' Boltzmann equation with three-phonon, four-phonon and isotope scattering but none by spins, and wave-like tunnelling between branches, on forces from r²SCAN", "program": "The DFT code, phono3py 4.13 and FourPhonon 1.3, with our own scripts for the force constants", "known_error": "In our test of r²SCAN near 300 K on 44 crystals that are bonded in three dimensions, it lay typically 13% above single crystals' measured values and 50% above polycrystals', and one in ten was off by a factor of 2. None of those was a metal or a magnet, or held hydrogen."}, "notes": ["The crystal is taken as perfectly ordered, and any mixing of its elements on one kind of site, as in a solid solution, would usually lower the conductivity, and greatly if their masses differ widely.", "The conductivity is a mean over directions, for the perfect lattice as it is at 0 K, whether or not that survives to this temperature.", "The force constants were fitted to the forces in 100 randomly displaced supercells, with Born charges found by perturbation theory with PBEsol+U, on the crystal as relaxed in that, with a U of 2.8 eV on Cr.", "The strongest bonds set the cubic forces' share, which says little of a loosely held atom.", "The carriers' medians are weighted by the heat that each mode carries, and that of the free path needn't be the product of the other two. These medians follow whichever modes still carry the heat, so more scattering can raise them.", "Branches are counted from the lowest at each wavevector.", "The phonons' mesh has 1,694 wavevectors, and a listed mode's share of the heat is that of all its equivalent wavevectors together. The modes nearest Γ also stand for the longer waves that the mesh misses, so their shares, and those of the lowest frequencies, depend on the mesh. The four-phonon rates are sampled at random, so the lifetime and share of a mode that is scattered mostly that way can be far off.", "Tunnelling between branches is in the conductivity, and is left out of the shares of the heat and of the medians.", "An element's sites are numbered in the order in which the structure lists them.", "The heat capacity and the diffusivity too are the vibrations' alone.", "Wavevectors q are in the reciprocal axes of the conventional cell.", "The remaining notes are on the crystal's structure and ground state.", "r²SCAN can choose the wrong magnetic order, or give one to a crystal that really has none."], "caution": "The crystal's structure or ground state is in some doubt; see the notes after the results.", "values": {"conductivity_W_per_m_K": 3.1, "conductivity_by_axis_W_per_m_K": {"a": 3.1, "b": 3.1, "c": 3.0}, "isotopically_pure_conductivity_W_per_m_K": 3.1, "conductivity_in_100_nm_grains_W_per_m_K": 2.2, "conductivity_by_axis_within_one_100_nm_grain_W_per_m_K": {"a": 2.3, "b": 2.3, "c": 2.1}, "frequency_below_which_heat_is_carried_in_100_nm_grains_cm-1": {"50%": 63, "90%": 160}, "percent_of_heat_by_the_lowest_three_branches_in_100_nm_grains": 78, "lattice_thermal_diffusivity_mm2_per_s": 1.7, "isochoric_heat_capacity_MJ_per_m3_K": 1.82, "heat_carriers": {"median_free_path_nm": 27, "median_speed_km_per_s": 2.8, "median_lifetime_ps": 8.7, "percent_of_heat_capacity_that_carries_half_the_heat": 0.9}, "frequency_below_which_heat_is_carried_cm-1": {"50%": 52, "90%": 136}, "percent_of_heat_by_frequency_cm-1": {"0 to 20": 11, "20 to 40": 25, "40 to 60": 24, "60 to 80": 16, "80 to 100": 8, "100 to 120": 4, "120 to 140": 4, "140 to 160": 2, "160 to 180": 2, "180 to 200": 1, "over 200": 5}, "percent_of_heat_by_branch": {"1": 24, "2": 35, "3": 26, "4": 3, "5": 2, "6": 2, "7 to 21": 9}, "modes_that_carry_the_most_heat": [{"branch": 3, "at": "q = (1/11, 0, 0)", "equivalent_wavevectors": 4, "frequency_cm-1": 29, "speed_km_per_s": 5.3, "lifetime_ps": 33, "percent_of_heat": 3.8}, {"branch": 3, "at": "q = (1/11, 0, 1/7)", "equivalent_wavevectors": 8, "frequency_cm-1": 40, "speed_km_per_s": 5.3, "lifetime_ps": 18, "percent_of_heat": 3.5}, {"branch": 2, "at": "q = (1/11, 0, 0)", "equivalent_wavevectors": 4, "frequency_cm-1": 18, "speed_km_per_s": 3.4, "lifetime_ps": 63, "percent_of_heat": 3.0}, {"branch": 1, "at": "q = (1/11, 0, 1/7)", "equivalent_wavevectors": 8, "frequency_cm-1": 16, "speed_km_per_s": 2.3, "lifetime_ps": 77, "percent_of_heat": 2.7}, {"branch": 3, "at": "q = (0, 0, 1/7)", "equivalent_wavevectors": 2, "frequency_cm-1": 22, "speed_km_per_s": 4.3, "lifetime_ps": 62, "percent_of_heat": 2.2}, {"branch": 2, "at": "q = (1/11, 0, 1/7)", "equivalent_wavevectors": 8, "frequency_cm-1": 25, "speed_km_per_s": 3.5, "lifetime_ps": 25, "percent_of_heat": 2.1}, {"branch": 1, "at": "q = (1/11, 0, 0)", "equivalent_wavevectors": 4, "frequency_cm-1": 12, "speed_km_per_s": 2.7, "lifetime_ps": 57, "percent_of_heat": 1.7}, {"branch": 3, "at": "q = (1/11, 1/11, 1/7)", "equivalent_wavevectors": 8, "frequency_cm-1": 51, "speed_km_per_s": 5.1, "lifetime_ps": 10, "percent_of_heat": 1.7}], "heat_capacity_weighted_anharmonic_linewidth_percent_of_frequency": 2.9, "cubic_forces_at_classical_thermal_displacements_percent_of_harmonic": 26, "four_phonon_percent_of_heat_carrying_phonons_scattering": 16, "tunnelling_percent_of_conductivity": 6}, "structure": {"cell": {"a": 5.701, "c": 9.43}, "sites": [["Al", "2a", 0, 0, 0], ["Al", "2c", 0, 0.5, 0.25], ["Cr", "2b", 0, 0, 0.5], ["S", "8g", 0.2265, 0.2494, 0.1253]], "relaxed_in": "r²SCAN", "starting_structure": "a calculated one from the Alexandria database"}, "ground_state": {"method": "r²SCAN", "program": "dft", "energy_above_hull_meV_per_atom": 64, "magnetic_order": "antiferromagnetic"}, "notes_on_the_results": {"notes": ["The forces are those of the antiferromagnetic state that was calculated, at 0 K. Its spins then have less symmetry than the crystal, so the fit averages the force constants over their domains, and misses the harmonic forces by 1.0%. Heat that the spins carry is left out, and so is their scattering of phonons. That scattering would lower the lattice's part, above all where the spins are disordered. In our test at 300 K, MnF₂, MnO and MnTe, and NiO and Fe₂O₃ with a U, came out at 0.7 to 1.4 times their measured conductivities, but Cr₂O₃ at 3.4 times.", "The conductivity would be 19% higher without four-phonon scattering, and 1% lower in the relaxation-time approximation.", "Our own correction for the longest sound waves, which phono3py's mesh samples poorly, gives 11% of the conductivity.", "The grains' walls are taken to scatter every phonon. The conductivity in grains includes 0.19 W/(m K) of tunnelling, which was calculated again with the walls' scattering added to the modes' widths. The values by axis within one grain include tunnelling.", "Tunnelling isn't calculated again for the mean values without four-phonon scattering and with one isotope of each element, but is held at 0.19 W/(m K).", "By the fitted force constants, the lowest optical mode at Γ is 111 cm⁻¹, moving the atoms mostly along c, with 62% of its kinetic energy on Cr, 20% on S and 18% on Al (17% on Al1); and the lowest mode of the waves that double the cell, at q = (1/2, 0, 1/2), is 47 cm⁻¹, with 50% of its kinetic energy on Cr, 36% on S and 15% on Al. A mode can be low because its atoms are heavy, so these shares needn't show which atom is held most loosely.", "A separate calculation of its harmonic spectrum, by frozen waves, found no imaginary mode at its own wavevectors.", "The remaining notes are on the crystal's structure and ground state.", "Another structure of this formula, one from the Materials Project in space group Imma, lies 31 meV per atom below the crystal.", "Without a U, the gap in r²SCAN of a compound with moments on an open d shell can be several times too narrow."]}, "run_times": {"this_property": ["Drawing of randomly displaced supercells: 2 s on 4 vCPUs (AMD EPYC).", "r²SCAN single point, 104 runs (spin-polarised): from 9 s (42 atoms, 2×2×2 k-mesh) to 68 s (70 atoms, 2×2×2 k-mesh) on 16 vCPUs, summing to 41 min.", "PBEsol+U single point, 4 runs (14 atoms, spin-polarised): from 5 s (24 k-points, light settings) to 15 s (32 k-points) on 4 vCPUs (AMD EPYC), summing to 33 s.", "PBEsol+U single point (14 atoms, 144 k-points, spin-polarised): 13 s on 16 vCPUs (AMD EPYC).", "PBEsol+U search for the lowest filling of the orbitals, 2 runs (14 atoms, 12 k-points, spin-polarised, light settings): 4 to 6 s each on 4 vCPUs (AMD EPYC).", "PBEsol+U relaxation (14 atoms, 32 k-points, spin-polarised, 6 steps): 13 s on 16 vCPUs (AMD EPYC).", "PBEsol+U single point with band energies, 3 runs (14 atoms, 144 k-points, spin-polarised): from 16 s (bands at 17 k-points) to 32 s (bands at 35 k-points) on 16 vCPUs, summing to 73 s.", "PBEsol+U DFPT permittivity and Born charges with their ground state (14 atoms, 90 k-points, further k-points of its own for the field's response, spin-polarised): 33 s on 16 vCPUs (AMD EPYC).", "phono3py and FourPhonon, phonon Boltzmann transport with three-phonon scattering and randomly sampled four-phonon processes, after a fit of force constants to given forces (7 atoms, 1,694 three-phonon q-points): 5.6 min on 16 vCPUs (AMD EPYC).", "Together these used 13 vCPU-hours."]}}